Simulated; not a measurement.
{"material": "amorphous SiO₂/largely crystalline HfO₂ with an oxide layer of 50% B and 50% Ra", "family": "dipole layers between amorphous silica and largely crystalline hafnia", "design": {"dopant": "Ra", "codopant": "B", "share": 50}, "added_cations_1e14_per_cm2": {"B": 3.63, "Ra": 3.63}, "method": "Learned potentials made this structure. NEP89 quenched the two films, and PET-MAD relaxed them, and then, with every mass set to 25 u, melted the middle of the stack at 5000 K, held it at 3200 K for 4.5 ps, cooled it to 1400 K in 9 ps and then to 100 K, and relaxed it. r²SCAN at 500 eV (PAW, Γ point, dipole correction) then relaxed it for up to 12 steps, towards 0.12 eV/Å. Atoms tagged 0 stayed where the potentials put them, and those tagged 2 moved as one body. The undoped stacks' and crystalline oxides' values were calculated beforehand in the DFT code, with the same PAW files. A threshold shift is the vacuum step of a blank, which is the same stack with a layer of HfO₂, less this stack's.", "check_against_measurements": "This method missed its check: for six elements, differences between mean shifts were 0.32 V off, where 0.25 was allowed and predicting no change gives 0.44. That supports a large change's direction, and not its size. The other quantities are unchecked. No measured shift was compared for B. No measured shift was compared for Ra.", "limits": "There is no silicon channel, gate metal or fixed charge, and the layer was put at the interface by hand. The potentials have no explicit long-range electrostatics. PET-MAD's energies favour large dipoles more than r²SCAN's do, so it probably exaggerates differences between layers. The slab's free faces can set its gap. The melt's height is fixed by an assumed volume for each oxide, which the added thickness mostly repeats.", "note": "This is one small glass. Its step scatters from glass to glass by 0.6 to 1.2 V, depending on the layer, so only the mean of many is a prediction. A state's shares are as the DFT code divides it among the atoms, and another division would give other shares.", "zero_of_the_shifts": "The blank only adds HfO₂ to HfO₂, which should shift nothing, yet its vacuum step lies 0.26 ± 0.05 V from that of the stack with no layer, for an unknown cause. So the zero of these shifts is unsure by about that much, and those from the blank were mostly more negative than the measured ones.", "threshold_shift_of_all_cells_V": {"mean": -0.933, "standard_error": 0.08, "cells": 128, "mean_from_the_stack_with_no_layer": -0.669}, "r2SCAN": {"vacuum_step_hafnia_less_silica_eV": -0.739, "slab_gap_eV": 4.507, "highest_filled_state_shares": {"Si": 0.0, "O": 0.94, "Hf": 0.05, "Ra": 0.01, "B": 0.0}, "lowest_empty_state_shares": {"Si": 0.01, "O": 0.52, "Hf": 0.4, "Ra": 0.06, "B": 0.01}, "threshold_shift_V": -0.634, "largest_force_left_eV_per_angstrom": 0.122, "dopants": {"B": {"effective_coordination_number": 3.16, "oxygen_bond_angstrom": 1.4, "share_of_its_oxygens_on_Si": 0.5, "share_of_its_oxygens_on_Hf": 0.1}, "Ra": {"effective_coordination_number": 6.42, "oxygen_bond_angstrom": 2.807, "share_of_its_oxygens_on_Si": 0.35, "share_of_its_oxygens_on_Hf": 0.61}}, "Si_O_Si_bridges": 44, "oxygens_on_one_Si": 8, "O_O_bonds": 0}, "structure_from_the_learned_potentials": {"cell_angstrom": [10.5, 10.5, 29.0], "elements": "Si Si Si O Si O Si O O O O Si Si Si Si O O Si O Si Si O O Si O Si O O Si O O Si O Si O Si Si O Si Si Si O O O O O O O O Si O O O O Si O O O O O O O O O O O O O O O O O O Hf Hf O O O O O O O O O Hf O O O O O O O O Hf O O O Hf O Hf O O Hf O Hf Hf Hf O O O Hf O O Hf Hf O O Hf O O Hf Hf O O O Hf Hf O O Hf Hf O Hf O O O O Hf Hf O O Hf O O Ra O O Ra O O Ra B B B O Ra O O B O O O", "tags": "101111000111011101011101101001101000010001110000010101001001000001010111211112112111222122212111221211221122222222112222112121111211212112121221111111111111111111", "positions_angstrom": [[3.025, 6.774, 11.465], [4.583, 10.281, 6.098], [5.772, 5.792, 10.958], [2.372, 0.196, 12.194], [9.816, 8.455, 12.179], [8.23, 3.677, 10.082], [7.96, 3.932, 8.484], [3.571, 0.845, 5.34], [2.392, 4.998, 7.602], [3.695, 6.024, 14.726], [5.956, 6.76, 9.689], [8.734, 5.737, 11.625], [2.43, 1.911, 5.857], [2.45, 1.537, 11.27], [5.071, 2.764, 10.481], [2.635, 1.053, 9.741], [4.439, 0.126, 7.701], [2.276, 5.572, 14.162], [9.932, 1.533, 7.357], [10.292, 3.048, 12.405], [8.047, 2.179, 10.754], [4.635, 6.535, 11.85], [4.771, 2.489, 8.879], [0.37, 7.923, 14.879], [5.256, 4.347, 10.562], [3.667, 1.329, 8.503], [2.968, 6.423, 9.866], [2.744, 3.464, 5.429], [8.448, 7.494, 6.655], [9.084, 7.036, 12.542], [1.125, 8.825, 16.021], [3.612, 7.319, 6.385], [2.232, 5.762, 12.497], [7.721, 10.218, 5.917], [0.664, 5.128, 5.736], [2.115, 6.365, 8.434], [6.062, 6.389, 8.124], [8.928, 2.172, 12.116], [2.249, 4.91, 5.978], [8.604, 1.15, 8.21], [9.87, 1.815, 5.753], [3.849, 2.383, 11.501], [10.254, 8.34, 10.593], [8.82, 6.243, 10.082], [9.361, 3.34, 5.415], [0.924, 1.578, 5.288], [7.606, 2.42, 8.025], [9.434, 7.773, 7.933], [8.337, 8.736, 5.615], [9.895, 7.257, 9.395], [4.711, 6.505, 7.264], [6.444, 2.006, 10.979], [7.852, 10.403, 7.529], [8.787, 9.686, 12.368], [9.651, 4.77, 6.159], [9.295, 4.494, 7.732], [0.644, 6.337, 9.043], [6.132, 10.405, 5.572], [3.072, 6.178, 5.329], [9.802, 4.578, 12.067], [4.128, 8.732, 5.799], [7.008, 7.414, 7.349], [8.808, 6.131, 5.825], [6.715, 4.896, 8.113], [2.352, 7.602, 7.395], [0.413, 8.65, 13.386], [8.712, 0.802, 5.173], [1.004, 6.43, 14.765], [2.51, 1.845, 7.484], [8.742, 1.033, 9.819], [7.106, 5.589, 11.897], [1.122, 2.48, 11.619], [8.699, 1.728, 23.753], [5.85, 8.748, 18.385], [8.559, 0.019, 19.608], [4.684, 10.45, 18.148], [9.893, 3.458, 18.119], [8.669, 3.479, 21.799], [0.016, 2.818, 14.008], [1.978, 0.041, 17.934], [1.015, 8.714, 23.827], [2.083, 8.773, 19.763], [9.533, 5.238, 20.052], [1.906, 5.234, 20.102], [4.824, 5.216, 22.283], [8.703, 8.72, 23.763], [8.666, 10.467, 21.807], [9.911, 8.74, 20.004], [5.944, 3.47, 21.987], [3.454, 1.721, 23.765], [8.672, 6.978, 21.797], [4.6, 1.675, 20.221], [0.699, 6.973, 21.998], [3.27, 3.495, 19.665], [4.37, 2.866, 18.037], [1.873, 3.68, 18.11], [3.455, 8.711, 23.753], [7.413, 6.969, 23.379], [2.078, 1.737, 19.813], [10.079, 5.224, 22.284], [7.148, 6.616, 18.464], [6.534, 9.597, 11.709], [7.408, 3.474, 23.379], [3.42, 6.95, 21.805], [8.563, 7.152, 19.735], [3.254, 10.478, 19.658], [10.079, 8.719, 22.296], [3.414, 10.473, 21.808], [3.415, 3.461, 21.799], [3.453, 5.207, 23.759], [10.08, 1.722, 22.291], [1.013, 1.722, 23.821], [1.01, 5.222, 23.817], [7.411, 10.471, 23.387], [8.078, 6.988, 16.624], [7.072, 3.372, 18.3], [0.692, 3.472, 22.001], [2.164, 10.468, 23.396], [6.264, 8.717, 23.811], [0.693, 10.469, 22.013], [8.541, 3.307, 19.631], [0.643, 5.221, 18.616], [6.258, 5.22, 23.808], [1.09, 2.088, 15.985], [8.7, 5.228, 23.75], [0.78, 1.84, 18.274], [5.94, 1.725, 18.669], [4.424, 7.38, 18.038], [7.375, 1.642, 20.14], [2.163, 6.964, 23.39], [3.263, 6.968, 19.653], [9.315, 7.944, 15.335], [4.823, 1.721, 22.289], [7.356, 8.834, 19.788], [6.261, 1.727, 23.812], [9.906, 1.72, 20.014], [7.052, 10.059, 13.974], [4.831, 8.715, 22.286], [0.786, 8.769, 18.219], [5.939, 10.471, 22.002], [9.745, 6.996, 18.009], [2.163, 3.468, 23.388], [5.945, 6.966, 21.988], [4.453, 5.206, 20.027], [5.03, 5.059, 16.898], [1.762, 6.863, 18.128], [4.279, 9.817, 10.861], [5.9, 7.433, 14.056], [6.698, 8.413, 16.537], [4.412, 9.566, 13.024], [3.082, 0.126, 15.474], [5.188, 9.715, 11.855], [1.038, 2.995, 14.955], [7.452, 9.827, 12.732], [7.204, 5.682, 15.578], [8.708, 0.493, 15.625], [7.242, 0.254, 17.987], [2.63, 8.29, 11.819], [3.245, 9.566, 11.906], [1.97, 4.001, 14.702], [9.96, 0.014, 18.034], [4.59, 8.74, 20.177]]}, "structure_after_r2SCAN": {"cell_angstrom": [10.5, 10.5, 29.0], "elements": "Si Si Si O Si O Si O O O O Si Si Si Si O O Si O Si Si O O Si O Si O O Si O O Si O Si O Si Si O Si Si Si O O O O O O O O Si O O O O Si O O O O O O O O O O O O O O O O O O Hf Hf O O O O O O O O O Hf O O O O O O O O Hf O O O Hf O Hf O O Hf O Hf Hf Hf O O O Hf O O Hf Hf O O Hf O O Hf Hf O O O Hf Hf O O Hf Hf O Hf O O O O Hf Hf O O Hf O O Ra O O Ra O O Ra B B B O Ra O O B O O O", "tags": "101111000111011101011101101001101000010001110000010101001001000001010111211112112111222122212111221211221122222222112222112121111211212112121221111111111111111111", "positions_angstrom": [[3.171, 6.88, 11.338], [4.583, 10.281, 6.098], [5.863, 5.823, 10.954], [2.564, 0.277, 12.188], [9.928, 8.539, 12.13], [8.263, 3.694, 10.065], [7.96, 3.932, 8.484], [3.571, 0.845, 5.34], [2.392, 4.998, 7.602], [3.984, 5.999, 14.554], [6.032, 6.787, 9.675], [8.802, 5.822, 11.652], [2.43, 1.911, 5.857], [2.499, 1.597, 11.25], [5.115, 2.802, 10.463], [2.636, 1.067, 9.733], [4.439, 0.126, 7.701], [2.533, 5.669, 14.02], [9.932, 1.533, 7.357], [10.35, 3.122, 12.362], [8.081, 2.212, 10.755], [4.744, 6.618, 11.796], [4.771, 2.489, 8.879], [0.884, 8.157, 14.637], [5.355, 4.378, 10.539], [3.667, 1.329, 8.503], [3.064, 6.406, 9.778], [2.744, 3.464, 5.429], [8.448, 7.494, 6.655], [9.175, 7.139, 12.522], [1.797, 9.056, 15.631], [3.612, 7.319, 6.385], [2.356, 5.928, 12.38], [7.721, 10.218, 5.917], [0.664, 5.128, 5.736], [2.115, 6.365, 8.434], [6.062, 6.389, 8.124], [8.991, 2.239, 12.094], [2.249, 4.91, 5.978], [8.604, 1.15, 8.21], [9.87, 1.815, 5.753], [3.868, 2.489, 11.463], [10.22, 8.456, 10.511], [8.858, 6.277, 10.091], [9.361, 3.34, 5.415], [0.924, 1.578, 5.288], [7.606, 2.42, 8.025], [9.434, 7.773, 7.933], [8.337, 8.736, 5.615], [9.904, 7.299, 9.395], [4.711, 6.505, 7.264], [6.48, 2.038, 10.978], [7.852, 10.403, 7.529], [8.946, 9.77, 12.523], [9.651, 4.77, 6.159], [9.295, 4.494, 7.732], [0.67, 6.379, 9.085], [6.132, 10.405, 5.572], [3.072, 6.178, 5.329], [9.87, 4.651, 12.039], [4.128, 8.732, 5.799], [7.008, 7.414, 7.349], [8.808, 6.131, 5.825], [6.715, 4.896, 8.113], [2.352, 7.602, 7.395], [0.742, 8.68, 13.075], [8.712, 0.802, 5.173], [1.334, 6.592, 14.68], [2.51, 1.845, 7.484], [8.754, 1.048, 9.817], [7.183, 5.64, 11.908], [1.159, 2.519, 11.564], [9.376, 1.914, 23.351], [6.518, 8.925, 18.015], [9.214, 0.196, 19.219], [5.328, 10.613, 17.75], [10.532, 3.659, 17.742], [9.345, 3.665, 21.396], [0.136, 2.901, 13.947], [2.619, 0.235, 17.582], [1.691, 8.9, 23.424], [2.76, 8.96, 19.371], [10.224, 5.423, 19.674], [2.575, 5.403, 19.695], [5.5, 5.402, 21.881], [9.379, 8.906, 23.36], [9.343, 10.653, 21.404], [10.589, 8.922, 19.629], [6.62, 3.656, 21.584], [4.13, 1.907, 23.363], [9.348, 7.164, 21.395], [5.27, 1.862, 19.83], [1.375, 7.159, 21.595], [3.916, 3.655, 19.252], [5.001, 2.97, 17.617], [2.521, 3.843, 17.711], [4.131, 8.897, 23.351], [8.089, 7.155, 22.977], [2.738, 1.919, 19.44], [10.756, 5.41, 21.882], [7.814, 6.769, 18.106], [6.736, 9.577, 11.688], [8.084, 3.66, 22.977], [4.096, 7.136, 21.403], [9.25, 7.332, 19.34], [3.909, 10.667, 19.256], [10.756, 8.905, 21.894], [4.09, 10.659, 21.406], [4.091, 3.647, 21.397], [4.129, 5.393, 23.357], [10.756, 1.908, 21.889], [1.689, 1.908, 23.419], [1.686, 5.408, 23.415], [8.087, 10.657, 22.985], [8.709, 7.144, 16.267], [7.698, 3.567, 17.936], [1.368, 3.658, 21.598], [2.84, 10.654, 22.994], [6.94, 8.903, 23.408], [1.369, 10.655, 21.611], [9.193, 3.507, 19.237], [1.315, 5.404, 18.208], [6.935, 5.406, 23.406], [1.502, 2.157, 15.712], [9.376, 5.414, 23.348], [1.396, 2.002, 17.905], [6.603, 1.894, 18.292], [5.082, 7.559, 17.649], [8.043, 1.83, 19.757], [2.839, 7.15, 22.988], [3.925, 7.153, 19.243], [9.872, 8.358, 15.162], [5.499, 1.907, 21.887], [8.038, 9.0, 19.408], [6.937, 1.913, 23.41], [10.56, 1.916, 19.631], [7.102, 10.561, 13.83], [5.507, 8.901, 21.884], [1.453, 8.973, 17.826], [6.615, 10.657, 21.6], [10.412, 7.176, 17.626], [2.84, 3.654, 22.986], [6.621, 7.152, 21.586], [5.126, 5.369, 19.602], [5.78, 5.182, 16.636], [2.42, 7.063, 17.755], [4.518, 10.06, 10.764], [6.092, 7.552, 13.982], [7.324, 8.558, 16.184], [4.561, 9.53, 12.872], [3.782, 0.5, 15.204], [5.386, 9.78, 11.758], [1.281, 3.088, 14.746], [7.573, 10.03, 12.723], [7.904, 5.868, 15.161], [9.262, 0.561, 15.248], [7.873, 0.403, 17.637], [2.832, 8.438, 11.479], [3.449, 9.676, 11.78], [2.126, 4.111, 14.415], [10.6, 0.187, 17.674], [5.264, 8.918, 19.788]]}, "run_times": ["melt and quench of 2 cells with the learned potential PET-MAD, 64 runs (162 atoms): 3,363 to 5,382 s each on 4 vCPUs (AMD EPYC).", "r²SCAN relaxation, 128 runs (162 atoms): 277 to 1,927 s each on 16 vCPUs (AMD EPYC, Intel Xeon).", "HSE06 single point, 4 runs (162 atoms): 402 to 919 s each on 16 vCPUs (AMD EPYC, Intel Xeon)."]}